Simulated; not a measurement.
{"material": "amorphous SiO₂/largely crystalline HfO₂ with an oxide layer of 75% Lu and 25% Sc", "family": "dipole layers between amorphous silica and largely crystalline hafnia", "design": {"dopant": "Sc", "codopant": "Lu", "share": 75}, "added_cations_1e14_per_cm2": {"Lu": 5.44, "Sc": 1.81}, "method": "Learned potentials made this structure. NEP89 quenched the two films, and PET-MAD relaxed them, and then, with every mass set to 25 u, melted the middle of the stack at 5000 K, held it at 3200 K for 4.5 ps, cooled it to 1400 K in 9 ps and then to 100 K, and relaxed it. r²SCAN at 500 eV (PAW, Γ point, dipole correction) then relaxed it for up to 12 steps, towards 0.12 eV/Å. Atoms tagged 0 stayed where the potentials put them, and those tagged 2 moved as one body. The undoped stacks' and crystalline oxides' values were calculated beforehand in the DFT code, with the same PAW files. A threshold shift is the vacuum step of a blank, which is the same stack with a layer of HfO₂, less this stack's.", "check_against_measurements": "This method missed its check: for six elements, differences between mean shifts were 0.32 V off, where 0.25 was allowed and predicting no change gives 0.44. That supports a large change's direction, and not its size. The other quantities are unchecked. No measured shift was compared for Lu. Measured with Sc alone, in other stacks: −0.05 V for a whole film of its oxide, with fixed charge taken out (Adachi et al., ECS Transactions 11(4), 157, 2007).", "limits": "There is no silicon channel, gate metal or fixed charge, and the layer was put at the interface by hand. The potentials have no explicit long-range electrostatics. PET-MAD's energies favour large dipoles more than r²SCAN's do, so it probably exaggerates differences between layers. The slab's free faces can set its gap. The melt's height is fixed by an assumed volume for each oxide, which the added thickness mostly repeats.", "note": "This is one small glass. Its step scatters from glass to glass by 0.6 to 1.2 V, depending on the layer, so only the mean of many is a prediction. A state's shares are as the DFT code divides it among the atoms, and another division would give other shares.", "zero_of_the_shifts": "The blank only adds HfO₂ to HfO₂, which should shift nothing, yet its vacuum step lies 0.26 ± 0.05 V from that of the stack with no layer, for an unknown cause. So the zero of these shifts is unsure by about that much, and those from the blank were mostly more negative than the measured ones. This layer's mean shift is negative from the blank and positive from the stack with no layer, so the calculation doesn't show which way it moves a threshold.", "threshold_shift_of_all_cells_V": {"mean": -0.256, "standard_error": 0.078, "cells": 124, "mean_from_the_stack_with_no_layer": 0.012}, "r2SCAN": {"vacuum_step_hafnia_less_silica_eV": -1.363, "slab_gap_eV": 3.784, "highest_filled_state_shares": {"O": 0.93, "Si": 0.0, "Hf": 0.03, "Lu": 0.03, "Sc": 0.01}, "lowest_empty_state_shares": {"O": 0.39, "Si": 0.0, "Hf": 0.6, "Lu": 0.0, "Sc": 0.0}, "threshold_shift_V": 0.397, "largest_force_left_eV_per_angstrom": 0.826, "dopants": {"Lu": {"effective_coordination_number": 5.55, "oxygen_bond_angstrom": 2.222, "share_of_its_oxygens_on_Si": 0.44, "share_of_its_oxygens_on_Hf": 0.63}, "Sc": {"effective_coordination_number": 4.94, "oxygen_bond_angstrom": 2.064, "share_of_its_oxygens_on_Si": 0.56, "share_of_its_oxygens_on_Hf": 0.33}}, "Si_O_Si_bridges": 40, "oxygens_on_one_Si": 16, "O_O_bonds": 0}, "HSE06_on_that_structure": {"vacuum_step_hafnia_less_silica_eV": -1.447, "slab_gap_eV": 4.812}, "structure_from_the_learned_potentials": {"cell_angstrom": [10.5, 10.5, 29.0], "elements": "O Si Si Si O O O Si O O O O O O O Si O O Si Si O O Si O O Si O O Si O Si O Si O Si O O O Si O O O O O Si Si O O O Si O O O O Si O O Si O O O O O Si O Si O Si Si Si O O O O Hf O O O Hf Hf O Hf O Hf Hf O O Hf O O O O Hf O O O O Hf Hf O O O Hf O O Hf O O O O Hf O Hf Hf O O Hf Hf Hf O O O O O O O O O Hf O O Hf Hf Hf Hf O O O O Hf O O O O Lu Lu Lu O Sc O O O O O O O Lu O O Lu O O Sc Lu", "tags": "00010101100101010011101101110001011110000001000010010101011110101100010112121211111222221212111212222222112122211212121121221211112122121122211111111111111111111111", "positions_angstrom": [[7.743, 0.365, 5.65], [9.655, 6.299, 8.268], [7.18, 1.645, 6.525], [8.784, 9.632, 13.328], [1.966, 5.513, 5.852], [2.613, 4.096, 9.701], [10.245, 7.582, 7.483], [2.011, 8.959, 10.352], [0.934, 7.768, 10.728], [6.762, 8.245, 5.455], [7.498, 1.3, 8.103], [1.26, 10.26, 10.964], [8.402, 5.485, 7.618], [5.628, 10.337, 12.459], [0.429, 5.288, 8.19], [9.779, 4.623, 16.167], [3.124, 0.401, 6.876], [3.268, 7.054, 7.614], [2.373, 7.494, 18.923], [2.856, 4.385, 11.26], [5.202, 6.705, 12.398], [9.973, 4.476, 5.898], [4.204, 7.004, 11.203], [3.501, 7.453, 20.102], [5.882, 6.712, 7.442], [9.251, 5.167, 13.309], [9.282, 8.594, 12.084], [7.209, 10.126, 10.215], [1.796, 0.036, 7.746], [5.55, 1.588, 6.325], [4.544, 6.226, 8.2], [3.43, 8.452, 10.99], [3.195, 3.532, 8.292], [9.239, 6.802, 9.796], [0.461, 2.873, 12.39], [6.3, 1.955, 11.284], [5.273, 2.857, 14.003], [1.057, 1.199, 8.64], [6.973, 10.341, 8.651], [4.412, 6.795, 5.316], [4.245, 4.676, 7.818], [9.366, 8.758, 5.464], [4.045, 2.17, 8.401], [2.853, 6.043, 11.508], [7.913, 9.271, 6.044], [8.308, 4.665, 6.22], [7.144, 5.593, 5.417], [2.264, 9.379, 8.791], [1.578, 4.08, 12.23], [2.872, 6.86, 6.036], [5.365, 10.351, 8.293], [4.76, 6.504, 9.764], [7.734, 9.245, 7.693], [2.8, 1.738, 10.893], [6.051, 6.814, 5.831], [0.198, 2.213, 10.928], [7.751, 3.126, 6.194], [9.895, 7.427, 11.153], [9.906, 10.209, 14.387], [8.203, 0.415, 12.514], [9.621, 3.656, 12.885], [1.903, 3.441, 7.28], [10.092, 6.204, 12.289], [0.908, 4.65, 6.757], [3.605, 4.133, 16.446], [6.863, 0.496, 11.587], [0.64, 10.018, 6.775], [0.274, 8.526, 6.284], [4.538, 0.976, 7.443], [1.379, 1.278, 10.304], [1.712, 7.989, 5.646], [4.276, 3.937, 11.828], [2.571, 6.134, 14.856], [2.167, 5.775, 21.863], [9.73, 2.232, 19.581], [10.14, 2.28, 21.656], [5.588, 9.17, 18.049], [2.168, 9.276, 21.866], [4.444, 2.275, 19.541], [4.69, 5.698, 19.622], [8.614, 0.612, 19.972], [7.104, 7.702, 18.18], [7.749, 7.146, 16.465], [3.634, 9.274, 23.263], [6.298, 0.532, 22.161], [7.413, 2.283, 21.864], [4.886, 5.781, 21.679], [6.298, 7.53, 22.162], [5.723, 2.493, 17.904], [4.929, 0.528, 23.636], [1.552, 0.52, 16.131], [7.744, 4.032, 23.68], [9.605, 9.477, 19.492], [8.806, 7.368, 19.352], [2.958, 6.291, 17.98], [7.411, 9.281, 21.867], [3.457, 4.068, 19.52], [3.634, 2.274, 23.263], [8.89, 2.28, 23.244], [10.183, 7.53, 23.611], [7.742, 0.533, 23.679], [10.139, 5.779, 21.656], [3.633, 5.775, 23.261], [4.885, 9.28, 21.68], [0.932, 7.324, 19.674], [1.84, 0.446, 18.291], [2.486, 7.524, 23.68], [3.365, 0.502, 19.813], [2.486, 4.025, 23.679], [4.929, 7.526, 23.637], [1.054, 0.525, 22.144], [5.932, 5.722, 18.003], [10.004, 5.671, 19.474], [1.054, 4.025, 22.142], [2.673, 8.981, 18.343], [2.485, 0.524, 23.684], [7.121, 3.946, 18.118], [8.89, 5.779, 23.244], [1.672, 0.06, 14.206], [5.991, 4.031, 20.02], [10.184, 4.027, 23.612], [9.925, 5.548, 14.77], [10.181, 0.53, 23.612], [4.929, 4.028, 23.638], [8.082, 9.488, 18.058], [4.886, 2.282, 21.681], [5.878, 0.583, 19.866], [6.01, 7.484, 20.036], [4.483, 9.313, 19.666], [8.666, 4.11, 19.429], [2.168, 2.274, 21.866], [4.068, 6.077, 15.986], [1.053, 7.526, 22.142], [8.89, 9.279, 23.244], [6.819, 0.532, 17.997], [7.413, 5.78, 21.865], [0.73, 4.093, 19.979], [0.571, 2.144, 18.11], [7.744, 7.529, 23.678], [6.298, 4.03, 22.162], [10.139, 9.28, 21.656], [1.831, 8.734, 13.578], [0.702, 0.486, 20.061], [5.11, 7.867, 15.407], [4.475, 2.229, 15.842], [2.01, 3.89, 17.863], [4.432, 1.746, 12.304], [6.021, 0.6, 16.135], [5.736, 4.61, 13.139], [0.083, 5.274, 17.495], [8.332, 1.973, 17.799], [8.214, 4.494, 16.573], [7.538, 8.882, 14.091], [0.033, 10.004, 17.849], [3.665, 0.619, 14.308], [1.042, 1.775, 13.391], [5.471, 9.776, 14.534], [5.594, 5.369, 14.945], [3.183, 1.966, 17.843], [9.993, 1.179, 16.304], [10.434, 3.204, 15.835], [7.689, 5.481, 13.303], [6.891, 6.99, 14.774], [1.623, 6.76, 13.218]]}, "structure_after_r2SCAN": {"cell_angstrom": [10.5, 10.5, 29.0], "elements": "O Si Si Si O O O Si O O O O O O O Si O O Si Si O O Si O O Si O O Si O Si O Si O Si O O O Si O O O O O Si Si O O O Si O O O O Si O O Si O O O O O Si O Si O Si Si Si O O O O Hf O O O Hf Hf O Hf O Hf Hf O O Hf O O O O Hf O O O O Hf Hf O O O Hf O O Hf O O O O Hf O Hf Hf O O Hf Hf Hf O O O O O O O O O Hf O O Hf Hf Hf Hf O O O O Hf O O O O Lu Lu Lu O Sc O O O O O O O Lu O O Lu O O Sc Lu", "tags": "00010101100101010011101101110001011110000001000010010101011110101100010112121211111222221212111212222222112122211212121121221211112122121122211111111111111111111111", "positions_angstrom": [[7.743, 0.365, 5.65], [9.655, 6.299, 8.268], [7.18, 1.645, 6.525], [8.659, 9.311, 13.201], [1.966, 5.513, 5.852], [2.635, 4.054, 9.73], [10.245, 7.582, 7.483], [1.922, 8.85, 10.287], [0.884, 7.617, 10.487], [6.762, 8.245, 5.455], [7.498, 1.3, 8.103], [1.145, 10.122, 10.968], [8.402, 5.485, 7.618], [5.64, 10.158, 12.136], [0.429, 5.288, 8.19], [9.724, 4.276, 15.793], [3.124, 0.401, 6.876], [3.268, 7.054, 7.614], [2.204, 6.881, 18.505], [2.936, 4.248, 11.295], [5.225, 7.224, 12.397], [9.973, 4.476, 5.898], [4.187, 7.037, 11.223], [3.316, 6.867, 19.695], [5.882, 6.712, 7.442], [9.194, 4.954, 13.003], [9.24, 8.416, 11.929], [7.348, 10.195, 10.179], [1.796, 0.036, 7.746], [5.55, 1.588, 6.325], [4.544, 6.226, 8.2], [3.33, 8.402, 10.92], [3.195, 3.532, 8.292], [9.116, 6.751, 9.73], [0.454, 2.683, 12.33], [6.451, 1.986, 11.462], [5.287, 2.213, 13.898], [1.057, 1.199, 8.64], [6.973, 10.341, 8.651], [4.412, 6.795, 5.316], [4.245, 4.676, 7.818], [9.366, 8.758, 5.464], [4.045, 2.17, 8.401], [3.011, 5.881, 11.649], [7.913, 9.271, 6.044], [8.308, 4.665, 6.22], [7.144, 5.593, 5.417], [2.264, 9.379, 8.791], [1.622, 3.884, 12.248], [2.872, 6.86, 6.036], [5.365, 10.351, 8.293], [4.732, 6.467, 9.79], [7.734, 9.245, 7.693], [2.743, 1.557, 10.795], [6.051, 6.814, 5.831], [0.165, 2.118, 10.845], [7.751, 3.126, 6.194], [9.895, 7.277, 11.032], [9.852, 9.765, 14.215], [8.189, 0.247, 12.579], [9.566, 3.425, 12.714], [1.903, 3.441, 7.28], [10.079, 5.976, 12.046], [0.908, 4.65, 6.757], [3.555, 3.507, 16.031], [6.941, 0.455, 11.571], [0.64, 10.018, 6.775], [0.274, 8.526, 6.284], [4.538, 0.976, 7.443], [1.308, 1.143, 10.267], [1.712, 7.989, 5.646], [4.311, 3.621, 11.79], [2.291, 5.749, 15.032], [1.971, 5.158, 21.364], [9.554, 1.656, 19.092], [9.944, 1.663, 21.157], [5.45, 8.589, 17.605], [1.972, 8.659, 21.367], [4.284, 1.681, 19.072], [4.503, 5.088, 19.14], [8.417, 0.021, 19.368], [6.922, 7.104, 17.604], [7.592, 6.483, 15.924], [3.437, 8.657, 22.764], [6.102, -0.086, 21.662], [7.217, 1.665, 21.365], [4.689, 5.163, 21.18], [6.102, 6.912, 21.663], [5.585, 1.854, 17.442], [4.732, -0.089, 23.137], [1.527, 0.065, 15.717], [7.547, 3.414, 23.181], [9.432, 8.869, 18.932], [8.591, 6.77, 18.843], [2.806, 5.626, 17.65], [7.214, 8.664, 21.367], [3.288, 3.448, 19.104], [3.437, 1.657, 22.764], [8.694, 1.662, 22.745], [9.986, 6.913, 23.112], [7.546, -0.085, 23.18], [9.942, 5.162, 21.157], [3.436, 5.157, 22.762], [4.689, 8.663, 21.181], [0.745, 6.747, 19.225], [1.682, -0.169, 17.855], [2.289, 6.907, 23.18], [3.198, -0.117, 19.358], [2.289, 3.408, 23.18], [4.732, 6.909, 23.137], [0.857, -0.092, 21.645], [5.695, 5.083, 17.422], [9.777, 5.109, 19.044], [0.857, 3.407, 21.642], [2.508, 8.351, 17.882], [2.289, -0.093, 23.185], [6.97, 3.323, 17.553], [8.694, 5.161, 22.745], [1.489, -0.398, 13.808], [5.843, 3.432, 19.498], [9.987, 3.409, 23.113], [9.885, 5.3, 14.461], [9.984, -0.088, 23.113], [4.732, 3.411, 23.138], [7.941, 8.854, 17.495], [4.69, 1.664, 21.181], [5.716, -0.034, 19.4], [5.832, 6.828, 19.509], [4.313, 8.7, 19.183], [8.472, 3.524, 18.884], [1.972, 1.656, 21.366], [4.097, 5.446, 15.664], [0.856, 6.908, 21.642], [8.693, 8.662, 22.745], [6.68, -0.102, 17.526], [7.216, 5.163, 21.365], [0.504, 3.482, 19.497], [0.425, 1.576, 17.66], [7.547, 6.912, 23.179], [6.102, 3.413, 21.663], [9.942, 8.662, 21.157], [1.721, 8.262, 13.313], [0.501, -0.114, 19.573], [4.989, 7.302, 15.242], [4.229, 1.511, 15.558], [1.856, 3.383, 17.359], [4.323, 1.348, 12.151], [5.773, -0.082, 15.714], [6.064, 3.648, 12.842], [-0.074, 4.934, 17.123], [8.189, 1.417, 17.224], [8.166, 3.89, 16.037], [7.397, 8.519, 13.818], [-0.087, 9.411, 17.342], [3.492, 0.115, 13.811], [0.853, 1.488, 13.306], [5.213, 9.126, 14.044], [5.403, 4.888, 14.277], [2.992, 1.405, 17.453], [9.944, 0.893, 15.835], [10.587, 2.954, 15.513], [7.636, 5.167, 12.892], [6.625, 6.536, 14.223], [1.512, 6.256, 13.292]]}, "run_times": ["melt and quench of 2 cells with the learned potential PET-MAD, 64 runs (164 atoms): 2,024 to 5,140 s each on 4 vCPUs (AMD EPYC, Intel Xeon).", "r²SCAN relaxation, 128 runs (164 atoms): 130 to 1,020 s each on 16 vCPUs (AMD EPYC, Intel Xeon).", "HSE06 single point, 4 runs (164 atoms): 425 to 596 s each on 16 vCPUs (AMD EPYC)."]}